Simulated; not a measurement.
{"formula": "Sr2FePaO6", "space_group": "Fm-3m", "property": "magnetic ground state among collinear orders", "method": {"name": "r²SCAN+U (U = 2.5 eV on Fe)", "program": "dft", "known_error": "On oxides and halides with a U in our tests, it told rightly whether a magnet has a net moment or is an antiferromagnet in 158 of 184, missed measured ordered moments by 0.3 μB on average, and gave an order to 10 of 11 that really have none."}, "notes": ["The moments are spins alone, and a site's is that within a sphere whose radius is about 0.4 of its atom's shortest bond.", "The values with spin–orbit coupling rest on a further run, with no atom moved and the spins started along c. All the others leave it out.", "Few compounds of Pa have been made, so a missing competing phase is likelier than usual.", "In our tests on oxides, the gap in r²SCAN with a U missed measured ones by 0.5 eV on average, and was about as often too wide as too narrow.", "With spin–orbit coupling a gap in r²SCAN+U is usually too narrow, so it needn't be nearer the real one than the gap without."], "caution": "Some of these results are doubtful; see the notes after them.", "values": {"magnetic_order": "antiferromagnetic", "kind_of_order_is_decided_in_this_method": true, "net_moment_μB_per_formula_unit": 0.0, "site_moments_μB": {"Fe": [4.01, -4.01], "O": [0.09, -0.09]}, "with_spin_orbit": {"sizes_of_spin_moments_μB": {"Fe": 4.0}}, "without_it_on_the_same_k_points": {"sizes_of_spin_moments_μB": {"Fe": 4.01}}, "list_of_orders": [{"order": "the ground state's order (spins opposed in half of the Fe–Fe pairs at 5.87 Å)", "energy_meV_per_magnetic_atom": -3.7}, {"order": "spins opposed in 2/3 of the Fe–Fe pairs at 5.87 Å", "energy_meV_per_magnetic_atom": -3.5}, {"order": "parallel spins", "energy_meV_per_magnetic_atom": 0}, {"order": "no moments", "energy_meV_per_magnetic_atom": 2548}]}, "structure": {"cell": {"a": 8.304}, "sites": [["Sr", "8c", 0.25, 0.25, 0.25], ["Fe", "4a", 0, 0, 0], ["Pa", "4b", 0.5, 0.5, 0.5], ["O", "24e", 0.2416, 0, 0]], "relaxed_in": "r²SCAN+U (U = 2.5 eV on Fe)", "starting_structure": "a guess, made by putting other elements into a known structure and scaling its cell"}, "ground_state": {"method": "r²SCAN+U", "program": "dft", "energy_above_hull_meV_per_atom": 81}, "notes_on_the_results": {"notes": ["By their coarse meshes of k-points, the list's energies can be several meV off.", "Spins are opposed in half of the Fe–Fe pairs at 5.87 Å and in all at 8.30 Å. The spins form alternating (111) layers, 4.8 Å apart.", "This is the lowest state found from four collinear starts. The list's distances and energies, per Fe, are from rougher runs with fewer k-points, on the structure relaxed from parallel spins. With the full k-points, and relaxed only where that promised a gain, this state lies 3.7 meV per Fe below parallel spins. Relaxing this order promised next to no gain, so its structure is the one to which the parallel start relaxed. In rougher runs, whose k-points may differ, another magnetic order lies only 0.1 meV per Fe above the one that is given, and has a gap in r²SCAN+U that is about 0.4 eV narrower. In the list, the state at +2548 is a metal."]}}